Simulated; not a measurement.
{"formula": "BaGa2Sn3", "space_group": "P6/mmm", "property": "optical response and colour of a metal", "method": {"name": "r²SCAN", "program": "dft", "known_error": "In our tests on 21 metals, its reflectance near 633 nm missed the measured one by 4 percentage points in the median, but by 19 to 28 in copper, TiN and AuAl₂, and in an earlier test by 38 in VN."}, "notes": ["The spectrum is that of independent particles, without local fields or spin–orbit coupling. The free electrons' damping isn't calculated, but taken as 0.1 eV. The transitions between bands are smeared by 0.1 eV, and their lifetimes, which would smooth peaks and dips, are left out.", "A reflectance is a flat surface's at normal incidence, and the colour is that of its mirror reflection in daylight. They and ε are means over polarisations. The film is free-standing and has that mean ε, and the sunlight is AM1.5G. The sphere is far smaller than the wavelength, and a value for a range is a mean over photon energy.", "The lowest plasmon is taken as the first energy at which ε₁ rises through zero with an ε₂ under 2, or under 5 if that zero is sharp. The strongest peak of energy loss can lie far higher. Over 8 eV ε₁ often grazes zero, so the plasmon can be many eV wide, and another zero could have counted. Its energy hasn't been tested against measurement.", "The remaining notes are on the crystal's structure and ground state.", "r²SCAN puts grey tin, the reference for Sn, about 0.1 eV per atom too far below white tin, the metal (against the real difference in Mehl et al., arXiv:2010.07168). So a metal's formation energy can be about 0.1 eV too high for each Sn atom, as our fit to measured intermetallics also finds, with a wide scatter. That changes its energy above the hull only where elemental Sn is a competing phase."], "values": {"unscreened_plasma_energy_of_free_electrons_eV": 6.25, "least_unscreened_plasma_energy_over_polarisations_eV": 4.83, "polarisation_of_plasmon_and_onset": "along c", "lowest_plasmon_eV": 11.57, "interband_onset_eV": null, "reflectance_percent": {"450 nm": 74, "550 nm": 77, "633 nm": 78, "650 nm": 78}, "permittivity_at_633_nm": {"ε1": -23, "ε2": 20}, "interband_ε2": {"0.5 eV": 147, "0.75 eV": 87, "1 eV": 51, "1.25 eV": 32, "1.5 eV": 28, "2 eV": 19, "3 eV": 9.7, "5 eV": 3.5}, "plasmonic_quality_−ε1/ε2_at_633_nm": 1.1, "colour_CIELAB": {"L*": 90, "a*": 0, "b*": 3, "C*": 3}, "sunlight_absorbed_by_an_opaque_piece_percent": 21, "daylight_through_a_10_nm_film_percent": 20, "width_of_hyperbolic_range_eV": 0.0, "absorption_of_a_small_sphere_in_water_um2_per_um3": {"400 to 700 nm": 12, "700 to 1350 nm": 2.4}, "mean_interband_ε2_from_800_to_2500_nm": 61}, "structure": {"cell": {"a": 6.483, "c": 4.664}, "sites": [["Ba", "1a", 0, 0, 0], ["Ga", "2c", "1/3", "2/3", 0], ["Sn", "3g", 0.5, 0, 0.5]], "relaxed_in": "r²SCAN", "starting_structure": "a calculated one from the Alexandria database"}, "ground_state": {"method": "r²SCAN", "program": "dft", "energy_above_hull_meV_per_atom": 193, "magnetic_order": "none"}, "notes_on_the_results": {"notes": ["The free electrons' plasma energy is 6.25 eV (4.8 across c and 8.4 along c). The plasmon is given for light polarised along c, where the crystal conducts best. With the transitions between bands, the lowest plasmon lies at 11.57 eV, where that polarisation's ε₁ rises through zero and ε₂, with the free electrons' part, is 0.12.", "For light polarised along c, the ε₂ of the transitions between bands is already over 1 at 0.3 eV, the lowest energy that is looked at, so no onset is given. A clear window, in which it stays under 1 just above the plasmon, is looked for only where the plasmon lies under 5 eV.", "At 633 nm, by axis, ε is −19 + 24i across c and −30 + 13i along c. Depending on the polarisation, it reflects 74% across c and 87% along c, a contrast of 13 points.", "The absorption of a small sphere of it in water has no strong, clear peak between 0.5 and 5 eV, but rises to 104 μm² per μm³ by 5 eV. The sphere's plasmon needs ε₁ near −3.5 and a small ε₂."]}, "run_times": {"this_property": ["r²SCAN single point with independent-particle optics (6 atoms, 490 k-points, 92 bands, k·p interpolation between the k-points): 95 s on 4 vCPUs (Intel Xeon)."]}}